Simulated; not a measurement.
{"subject": "Diffusion of Cl along the coincidence interface of Rh(111) with Ta-terminated WC-type TaN(0001)", "series": ["Solutes and the host's own atoms diffusing along the coincidence interface of Rh(111) with Ta-terminated WC-type TaN(0001), in which the moving element changes", "Diffusion of Cl along interfaces of Rh (fcc), in which the liner or cap changes"], "method": "Plane-wave PAW r²SCAN in our DFT code, at a cutoff of 510 eV, with no spin–orbit coupling, zero-point energy, tunnelling or entropy. The periodic cell has 187 sites and one defect, 10.7 Å from its images. Its size is fixed, as are the atoms at its second interface, 13.3 Å away through the Rh and 10.9 Å on the other side. The perfect crystal's cell has 108 sites, and meshes that are about as dense. A learned potential proposed the defect's forms and the hops between them, some of several atoms at once, from 4.5 Å into the Rh, where heights are negative, to 1.0 Å beyond the interface. The guest wasn't tried on the sites of the TaN or inside that, where it may lie lower. An optimiser of ours then relaxed on r²SCAN's forces the forms that might be lowest, and the forms and saddles of the lowest routes, aiming at 0.03 eV/Å, on 4 k-points and with a Gaussian smearing of 0.25 eV. Those runs had no spin. For some lesser hop it found only a path that stays under the route's top, and no saddle. Hops in which atoms pass from site to site in a ring round the cell were left out. Each relaxed hop was traced from end to end, in steps that move no atom by more than about 1 Å, so a short one may have no points but its ends and its top. No frequencies were calculated. Each energy is a single point on 25 k-points, with a search for lower electronic states, extrapolated from a smearing of 0.15 eV. There the program solves a few k-points and interpolates to the rest, and the search's trials take a coarser mesh. The other methods are such single points on r²SCAN's deciding structures, on 25 k-points, scaled to their own volume of Rh: PBEsol (480 eV, lengths × 0.9943) and RPBE (480 eV, lengths × 1.0142). Lengths, charges and moments are r²SCAN's. A route is a chain of hops that carries Cl on without end, at least partly along the named direction, and its migration barrier is its highest point over that defect's lowest form. A guest and its vacancy or extra atom travel together, within about half the cell's width, so routes on which they part are left out. Each activation energy counts from the lowest state in its own cell, so where the interface binds the mover it can have a higher one than the crystal and still carry more. An activation energy adds the cost of forming that defect from the lowest state of Cl in the same cell, with the host's atoms taken from or given to the perfect crystal.", "known_errors": "In random cases without a gap, a second search, twice as hard and on another potential, changed the easiest direction's value by 0.03 eV on average (2% of the mean value), and by over 0.1 eV in 4 of 32, and the other direction's by 0.02 eV on average (1% of the mean value), and by over 0.1 eV in 3 of 32. In tests, mostly of metals' grain boundaries, a new search in a cell of about twice the area changed the easiest direction's value by 0.15 eV on average (8% of the mean value), and by over 0.1 eV in 7 of 12, and the other direction's by 0.13 eV on average (6% of the mean value), and by over 0.1 eV in 3 of 11. One ordered boundary or interface at 0 K isn't a real one, which is more disordered and has many routes.", "lab_check": "This sort missed its lab check, of activation energies along wires' interfaces. Differences between liners or caps were off by 0.39 eV, or 128% of their measured size. Real liners and caps are often amorphous, and ours are crystals.", "clean_interface": {"method": "r²SCAN", "surface_cells_of_wire_and_partner": [16, 13], "angle_between_their_shortest_lattice_vectors_deg": 13.9, "wire_strain_percent": 0, "partner_principal_strains_percent": [1.5, 1.5], "wire_thickness_A": 13.3, "partner_thickness_A": 10.9, "wire_atoms_in_a_full_layer": 16, "wire_atoms_added_at_the_interface": 0, "wires_outer_layers": [{"atoms": 16, "spacing_from_the_partners_first_layer_A": 2.23}], "pairs_across_the_interface": {"Rh-N": {"shortest_A": 3.6}, "Rh-Ta": {"shortest_A": 2.46, "within_3.74_A": {"pairs_per_nm2": 54.0, "mean_A": 2.97}}}, "work_of_separation_J_m2": 5.8, "work_of_parting_one_layer_within_the_wire_J_m2": 3.48, "found_by": "learned potentials' searches over translations and the number of the wire's atoms, with the lowest forms relaxed in r²SCAN. The orientation and termination were chosen, and the interface was kept sharp."}, "doubts": ["Some of these results are doubtful; see the notes after them."], "in_the_perfect_crystal": [{"defect": "Cl on a site", "searched": {"PET-MAD": {"starts": 5, "forms": 1}, "r²SCAN": {"forms": 1}}, "forms": [{"form": "A", "Cl": {"neighbours_A": {"Rh": [2.41, 2.41, 2.41, 2.41]}, "next_atom_beyond_those_A": 2.79, "Voronoi_volume_A3": 14.2, "from_the_nearest_Rh_site_A": 0.52, "Bader_charge_e": -0.4}, "over_the_lowest_form_eV": {"r²SCAN": 0.0}}], "lowest_form_over_the_lowest_state_of_Cl_here_eV": {"r²SCAN": 0.0, "PBEsol": 0.0, "RPBE": 0.0}}, {"defect": "Cl in place of Rh, with one Rh vacancy", "searched": {"PET-MAD": {"starts": 20, "forms": 5, "paths": 13}, "r²SCAN": {"forms": 2, "paths": 1, "further_tops_looked_at": 1}}, "forms": [{"form": "A", "Cl": {"neighbours_A": {"Rh": [2.36, 2.36, 2.36, 2.37]}, "next_atom_beyond_those_A": 3.04, "Voronoi_volume_A3": 17.0, "from_the_nearest_Rh_site_A": 1.34, "Bader_charge_e": -0.42}, "emptiest_Rh_site_before_it_was_emptied": {"neighbours_A": {"Rh": [2.69, 2.69, 2.69, 2.69, 2.69, 2.69, 2.69, 2.69, 2.69, 2.69, 2.69, 2.69]}, "next_atom_beyond_those_A": 3.8, "Voronoi_volume_A3": 13.7}, "nearest_atom_to_that_site_now_A": 1.35, "Cl_to_that_A": 1.35, "over_the_lowest_form_eV": {"r²SCAN": 0.0}}, {"form": "B", "Cl": {"neighbours_A": {"Rh": [2.41, 2.41, 2.42, 2.42]}, "next_atom_beyond_those_A": 2.76, "Voronoi_volume_A3": 14.3, "from_the_nearest_Rh_site_A": 0.54, "Bader_charge_e": -0.41}, "emptiest_Rh_site_before_it_was_emptied": {"neighbours_A": {"Rh": [2.69, 2.69, 2.69, 2.69, 2.69, 2.69, 2.69, 2.69, 2.69, 2.69, 2.69, 2.69]}, "next_atom_beyond_those_A": 3.8, "Voronoi_volume_A3": 13.7}, "nearest_atom_to_that_site_now_A": 2.59, "Cl_to_that_A": 4.21, "over_the_lowest_form_eV": {"r²SCAN": 1.24}}], "lowest_form_over_the_lowest_state_of_Cl_here_eV": {"r²SCAN": 0.44, "PBEsol": 0.79, "RPBE": 0.46}, "main_hops": [{"hop": 1, "between_forms": ["A", "B"], "atoms_that_move_A": [["Rh", 2.57], ["Cl", 1.02]], "Cl_at_the_top": {"neighbours_A": {"Rh": [2.35, 2.37, 2.38, 2.38, 2.45]}, "next_atom_beyond_those_A": 2.99, "Voronoi_volume_A3": 15.2, "Bader_charge_e": -0.4}, "top_over_its_two_ends_eV": {"r²SCAN": [2.29, 1.04]}, "top_over_the_lowest_form_eV": {"r²SCAN": 2.29}}], "lowest_route_in_any_direction": {"hops_in_a_repeat": 4, "repeat_A": 2.69, "highest_hop": 1, "migration_barrier_eV": {"r²SCAN": 2.29, "PBEsol": 2.39, "RPBE": 2.13}}}, {"defect": "Cl as an interstitial, or on a site beside an interstitial Rh atom", "searched": {"PET-MAD": {"starts": 44, "forms": 3, "paths": 24}, "r²SCAN": {"forms": 2, "paths": 1}}, "forms": [{"form": "A", "Cl": {"neighbours_A": {"Rh": [2.15, 2.15, 2.15, 2.15, 2.15, 2.15]}, "next_atom_beyond_those_A": 3.34, "Voronoi_volume_A3": 9.9, "from_the_nearest_Rh_site_A": 1.9, "Bader_charge_e": -0.42}, "over_the_lowest_form_eV": {"r²SCAN": 0.0}}, {"form": "B", "Cl": {"neighbours_A": {"Rh": [2.06, 2.06, 2.06, 2.06]}, "next_atom_beyond_those_A": 3.18, "Voronoi_volume_A3": 11.9, "from_the_nearest_Rh_site_A": 1.65, "Bader_charge_e": -0.31}, "over_the_lowest_form_eV": {"r²SCAN": 0.41}}], "lowest_form_over_the_lowest_state_of_Cl_here_eV": {"r²SCAN": 2.51, "PBEsol": 2.51, "RPBE": 2.36}, "main_hops": [{"hop": 1, "between_forms": ["B", "A"], "atoms_that_move_A": [["Cl", 1.65]], "Cl_at_the_top": {"neighbours_A": {"Rh": [2.04, 2.04, 2.04, 2.41, 2.61, 2.61, 2.62]}, "next_atom_beyond_those_A": 3.12, "Voronoi_volume_A3": 11.1, "Bader_charge_e": -0.4}, "top_over_its_two_ends_eV": {"r²SCAN": [0.95, 1.36]}, "top_over_the_lowest_form_eV": {"r²SCAN": 1.36}}], "lowest_route_in_any_direction": {"hops_in_a_repeat": 2, "repeat_A": 2.69, "highest_hop": 1, "migration_barrier_eV": {"r²SCAN": 1.36, "PBEsol": 1.51, "RPBE": 1.23}}}], "at_the_interface": [{"defect": "Cl on a site", "searched": {"PET-MAD": {"starts": 28, "forms": 12}, "r²SCAN": {"forms": 4}}, "forms": [{"form": "A", "Cl": {"height_A": -3.43, "neighbours_A": {"Rh": [2.4, 2.4, 2.43]}, "next_atom_beyond_those_A": 2.72, "Voronoi_volume_A3": 14.8, "from_the_nearest_Rh_site_A": 0.45, "Bader_charge_e": -0.43}, "over_the_lowest_form_eV": {"r²SCAN": 0.0}}], "lowest_form_over_the_lowest_state_of_Cl_here_eV": {"RPBE": 0.0}}, {"defect": "Cl in place of Rh, with one Rh vacancy", "searched": {"PET-MAD": {"starts": 292, "forms": 269, "paths": 1164}, "r²SCAN": {"forms": 18, "paths": 16, "further_tops_looked_at": 29}}, "forms": [{"form": "A", "Cl": {"height_A": -0.89, "neighbours_A": {"Rh": [2.38, 2.4, 2.61], "Ta": [2.45, 2.48]}, "next_atom_beyond_those_A": 3.26, "Voronoi_volume_A3": 17.1, "from_the_nearest_Rh_site_A": 1.17, "Bader_charge_e": -0.67}, "emptiest_Rh_site_before_it_was_emptied": {"height_A": -1.27, "neighbours_A": {"Ta": [2.46], "Rh": [2.62, 2.63, 2.64, 2.66, 2.66, 2.68, 2.7, 2.71, 2.72]}, "next_atom_beyond_those_A": 3.44, "Voronoi_volume_A3": 14.2}, "nearest_atom_to_that_site_now_A": 1.61, "Cl_to_that_A": 1.61, "over_the_lowest_form_eV": {"r²SCAN": 0.0}}, {"form": "B", "Cl": {"height_A": -0.7, "neighbours_A": {"Ta": [2.44, 2.46, 2.72], "Rh": [2.44, 2.64, 2.78]}, "next_atom_beyond_those_A": 3.26, "Voronoi_volume_A3": 17.7, "from_the_nearest_Rh_site_A": 1.25, "Bader_charge_e": -0.68}, "emptiest_Rh_site_before_it_was_emptied": {"height_A": -1.13, "neighbours_A": {"Ta": [2.48, 3.06, 3.14], "Rh": [2.61, 2.62, 2.69, 2.7, 2.71, 2.75, 2.76, 2.77, 2.8]}, "next_atom_beyond_those_A": 3.75, "Voronoi_volume_A3": 14.5}, "nearest_atom_to_that_site_now_A": 1.57, "Cl_to_that_A": 1.57, "over_the_lowest_form_eV": {"r²SCAN": 0.09}}, {"form": "C", "Cl": {"height_A": -0.81, "neighbours_A": {"Rh": [2.35, 2.44, 2.69], "Ta": [2.47, 2.48]}, "next_atom_beyond_those_A": 3.14, "Voronoi_volume_A3": 17.4, "from_the_nearest_Rh_site_A": 1.09, "Bader_charge_e": -0.65}, "emptiest_Rh_site_before_it_was_emptied": {"height_A": -1.06, "neighbours_A": {"Ta": [2.55, 2.78, 3.14], "Rh": [2.61, 2.63, 2.63, 2.68, 2.72, 2.73, 2.76, 2.86, 2.88]}, "next_atom_beyond_those_A": 3.64, "Voronoi_volume_A3": 14.4}, "nearest_atom_to_that_site_now_A": 1.68, "Cl_to_that_A": 1.68, "over_the_lowest_form_eV": {"r²SCAN": 1.34}}, {"form": "D", "Cl": {"height_A": -0.55, "neighbours_A": {"Rh": [2.29, 2.75], "Ta": [2.35, 2.49, 2.56]}, "next_atom_beyond_those_A": 3.06, "Voronoi_volume_A3": 16.7, "from_the_nearest_Rh_site_A": 0.69, "Bader_charge_e": -0.68}, "emptiest_Rh_site_before_it_was_emptied": {"height_A": -1.13, "neighbours_A": {"Ta": [2.48, 3.06, 3.14], "Rh": [2.61, 2.62, 2.69, 2.7, 2.71, 2.75, 2.76, 2.77, 2.8]}, "next_atom_beyond_those_A": 3.75, "Voronoi_volume_A3": 14.5}, "nearest_atom_to_that_site_now_A": 1.87, "Cl_to_that_A": 2.43, "host_atoms_well_off_their_sites": 1, "over_the_lowest_form_eV": {"r²SCAN": 1.42}}], "lowest_form_over_the_lowest_state_of_Cl_here_eV": {"r²SCAN": 0.0, "PBEsol": 0.0, "RPBE": 0.01}, "main_hops": [{"hop": 1, "between_forms": ["one that isn't listed", "one that isn't listed"], "atoms_that_move_A": [["Rh", 3.03], ["Cl", 1.87]], "Cl_at_the_top": {"height_A": -0.91, "neighbours_A": {"Ta": [2.42, 2.66], "Rh": [2.44, 2.52, 2.65, 2.76]}, "next_atom_beyond_those_A": 3.04, "Voronoi_volume_A3": 16.3, "Bader_charge_e": -0.61}, "top_over_the_lowest_form_eV": {"r²SCAN": 2.53}}, {"hop": 2, "between_forms": ["D", "C"], "atoms_that_move_A": [["Rh", 2.49], ["Rh", 2.46], ["Cl", 2.13]], "Cl_at_the_top": {"height_A": -0.94, "neighbours_A": {"Rh": [2.32, 2.42, 2.43, 2.6, 2.81], "Ta": [2.57, 2.58]}, "next_atom_beyond_those_A": 3.04, "Voronoi_volume_A3": 14.2, "Bader_charge_e": -0.62}, "top_over_its_two_ends_eV": {"r²SCAN": [1.14, 1.21]}, "top_over_the_lowest_form_eV": {"r²SCAN": 2.55}}], "lowest_route_along_[-101]": {"hops_in_a_repeat": 23, "repeat_A": {"[-101]": 5.37, "[1-21]": 9.31}, "highest_hop": 2, "migration_barrier_eV": {"r²SCAN": 2.55, "PBEsol": 2.69, "RPBE": 2.33}}, "lowest_route_along_[1-21]": {"hops_in_a_repeat": 23, "repeat_A": {"[-101]": 5.37, "[1-21]": 9.31}, "highest_hop": 2, "migration_barrier_eV": {"r²SCAN": 2.55, "PBEsol": 2.69, "RPBE": 2.33}}}, {"defect": "Cl as an interstitial, or on a site beside an interstitial Rh atom", "not_calculated": "The learned potential put this defect's forms, and any routes that it found, over 1 eV above another's."}], "result": {"in the perfect crystal": {"carried_in_r²SCAN_by": "Cl in place of Rh, with one Rh vacancy", "activation_energy_eV": {"r²SCAN": 2.73, "PBEsol": 3.18, "RPBE": 2.6}}, "along [-101]": {"carried_in_r²SCAN_by": "Cl in place of Rh, with one Rh vacancy", "activation_energy_eV": {"r²SCAN": 2.55, "PBEsol": 2.69, "RPBE": 2.33}}, "along [1-21]": {"carried_in_r²SCAN_by": "Cl in place of Rh, with one Rh vacancy", "activation_energy_eV": {"r²SCAN": 2.55, "PBEsol": 2.69, "RPBE": 2.33}}, "segregation_energy_eV_negative_if_bound": {"r²SCAN": -0.75, "PBEsol": -0.7, "RPBE": -0.63}, "easiest_top_over_the_lowest_state_in_the_perfect_crystal_eV": {"r²SCAN": 1.81, "PBEsol": 1.99, "RPBE": 1.7}, "easiest_direction_less_the_perfect_crystal_eV": {"r²SCAN": -0.18, "PBEsol": -0.48, "RPBE": -0.26}, "agreement": "The methods agree on the sign. In r²SCAN, PBEsol and RPBE the activation energy is lower along the interface. They span 0.30 eV, or 62% of the largest.", "with_the_segregation_energy_counted": {"about": "That difference plus the segregation energy is the change in the activation energy of the flux of Cl, while it's dilute and in equilibrium with the perfect crystal. A strongly bound one soon fills its sites, and then gains less.", "easiest_direction_less_the_perfect_crystal_eV": {"r²SCAN": -0.93, "PBEsol": -1.18, "RPBE": -0.9}, "agreement": "The methods agree on the sign. In r²SCAN, PBEsol and RPBE that flux has a lower activation energy along the interface. They span 0.28 eV, or 24% of the largest."}, "second_code": "On the same structures and the relaxations' k-points, r²SCAN gives the easiest route a migration barrier of 2.57 eV in our DFT code and 2.56 eV in VASP, 0% apart.", "log10_rates": {"about": "The common logarithm of (kT/h) exp(−E/kT), per second, with that activation energy as E. The prefactor is assumed, and entropies and correlation are left out, so it may be off by a few powers of ten.", "at_100_C": {"easiest direction": {"r²SCAN": -21.5, "PBEsol": -23.4, "RPBE": -18.6, "spread": 4.8}, "perfect crystal": {"r²SCAN": -24.0, "PBEsol": -30.1, "RPBE": -22.2, "spread": 7.9}}, "at_400_C": {"easiest direction": {"r²SCAN": -5.9, "PBEsol": -7.0, "RPBE": -4.3, "spread": 2.7}, "perfect crystal": {"r²SCAN": -7.3, "PBEsol": -10.7, "RPBE": -6.3, "spread": 4.4}}}}, "structures": {"of": "Cl in place of Rh, with one Rh vacancy, at the interface, relaxed in r²SCAN", "cell_A": [[10.7495, 0.0, 0.0], [-5.3747, 9.3093, 0.0], [-5.3747, 3.1031, 24.1894]], "interface_at_z_A": 12.09, "symbols": "N N N N N N N N N N N N N Ta Ta Ta Ta Ta Ta Ta Ta Ta Ta Ta Ta Ta Rh Rh Rh Rh Rh Rh Rh Rh Rh Rh Rh Rh Rh Rh Rh Rh Ta Ta Ta Ta Ta Ta Ta Ta Ta Ta Ta Ta Ta N N N N N N N N N N N N N Ta Ta Ta Ta Ta Ta Ta Ta Ta Ta Ta Ta Ta N N N N N N N N N N N N N Ta Ta Ta Ta Ta Ta Ta Ta Ta Ta Ta Ta Ta Rh Rh Rh Rh Rh Rh Rh Rh Rh Rh Rh Rh Rh Rh Rh Rh Rh Rh Rh Rh Rh Rh Rh Rh Rh Rh Rh Rh Rh Rh Rh Rh Rh Rh Rh Rh Rh Rh Rh Rh Rh Rh Rh Rh Rh Rh Rh Rh Rh Rh Rh Rh Rh Rh Rh Rh Rh Rh Rh Rh Rh Rh Rh Rh Rh Rh Rh Rh Rh Rh Rh Rh Rh Rh Rh Rh Rh Rh Cl", "lowest_form_A": [[-4.19, 4.28, 20.4], [-6.25, 6.43, 20.37], [3.67, 3.55, 20.37], [2.47, 8.57, 20.37], [1.62, 5.72, 20.35], [0.8, 2.88, 20.37], [0.4, 10.71, 20.4], [-0.43, 7.85, 20.37], [-1.28, 5.03, 20.37], [-7.46, 11.48, 20.4], [-2.5, 10.01, 20.39], [-3.35, 7.15, 20.39], [-5.4, 9.31, 20.39], [-2.53, 3.9, 21.87], [-4.65, 5.93, 21.86], [5.28, 3.03, 21.87], [-6.62, 8.07, 21.86], [3.23, 5.2, 21.83], [-2.97, 11.68, 21.86], [-8.63, 10.22, 21.87], [1.27, 7.37, 21.83], [0.37, 4.59, 21.83], [-5.81, 11.04, 21.86], [-0.8, 9.49, 21.86], [-1.66, 6.72, 21.86], [-3.75, 8.82, 21.84], [0.38, 0.38, 0.05], [-6.38, 5.85, 24.04], [-7.96, 8.1, 24.03], [-3.88, 7.31, 0.05], [3.0, 0.16, 0.05], [-3.61, 5.72, 24.09], [-5.05, 8.05, 24.04], [-6.5, 10.25, 24.09], [0.36, 3.27, 24.04], [-1.03, 5.54, 24.03], [-2.44, 8.08, 24.04], [-3.77, 10.33, 24.04], [3.1, 3.51, 24.03], [1.62, 5.72, 23.97], [0.14, 8.04, 24.04], [-1.14, 10.49, 24.09], [-2.51, 3.95, 13.22], [-4.64, 5.98, 13.22], [5.3, 3.16, 13.12], [-6.63, 8.13, 13.2], [3.23, 5.22, 13.23], [2.41, 2.39, 13.2], [2.12, 10.28, 13.12], [1.27, 7.39, 13.23], [0.37, 4.59, 13.25], [-0.46, 1.74, 13.2], [-0.84, 9.5, 13.23], [-1.66, 6.74, 13.22], [-3.75, 8.84, 13.21], [-4.19, 4.33, 14.66], [4.5, 6.46, 14.69], [3.68, 3.58, 14.67], [2.47, 8.62, 14.66], [1.62, 5.74, 14.72], [0.8, 2.89, 14.69], [0.38, 10.76, 14.62], [-0.43, 7.87, 14.71], [-1.27, 5.04, 14.71], [-2.1, 2.17, 14.64], [-2.5, 10.03, 14.67], [-3.34, 7.17, 14.68], [-5.4, 9.34, 14.66], [-2.52, 3.83, 16.09], [-4.59, 5.98, 16.09], [5.34, 3.11, 16.06], [-6.65, 8.13, 16.09], [3.28, 5.26, 16.1], [2.45, 2.39, 16.09], [2.04, 10.28, 16.06], [1.21, 7.41, 16.1], [0.38, 4.54, 16.11], [-5.82, 11.0, 16.08], [-0.85, 9.56, 16.09], [-1.69, 6.69, 16.1], [-3.75, 8.84, 16.09], [-4.18, 4.29, 17.53], [-6.24, 6.45, 17.53], [3.7, 3.57, 17.52], [2.46, 8.61, 17.52], [1.62, 5.73, 17.53], [0.8, 2.86, 17.53], [0.39, 10.75, 17.52], [-0.44, 7.88, 17.53], [-1.28, 5.02, 17.54], [-7.48, 11.46, 17.52], [-2.51, 10.02, 17.53], [-3.34, 7.16, 17.53], [-5.4, 9.32, 17.53], [-2.52, 3.82, 18.98], [-4.59, 5.96, 18.97], [5.34, 3.09, 18.97], [-6.64, 8.12, 18.97], [3.28, 5.24, 18.96], [-2.92, 11.69, 18.97], [-8.71, 10.26, 18.97], [1.22, 7.4, 18.96], [0.38, 4.54, 18.96], [-5.82, 10.98, 18.97], [-0.85, 9.54, 18.97], [-1.69, 6.68, 18.97], [-3.75, 8.83, 18.97], [-3.75, 8.8, 2.25], [0.29, 1.88, 2.19], [-1.1, 4.17, 2.14], [-2.46, 6.46, 2.18], [-1.02, 8.76, 2.18], [3.0, 1.77, 2.18], [1.64, 4.14, 2.13], [0.27, 6.46, 2.13], [1.66, 8.81, 2.14], [5.68, 1.79, 2.14], [4.31, 4.1, 2.14], [2.96, 6.48, 2.13], [4.33, 8.85, 2.17], [8.35, 1.85, 2.14], [6.97, 4.13, 2.14], [5.61, 6.45, 2.18], [-2.4, 8.0, 4.38], [1.63, 1.03, 4.38], [0.29, 3.37, 4.36], [-1.06, 5.68, 4.36], [0.3, 7.99, 4.36], [4.33, 1.01, 4.35], [2.97, 3.35, 4.35], [1.64, 5.68, 4.36], [2.97, 8.0, 4.35], [7.01, 1.01, 4.33], [5.65, 3.34, 4.34], [4.3, 5.67, 4.34], [-5.1, 8.0, 4.38], [-1.06, 1.04, 4.35], [-2.41, 3.36, 4.33], [-3.77, 5.67, 4.36], [-1.05, 7.22, 6.56], [-2.41, 9.56, 6.55], [1.61, 2.59, 6.55], [0.29, 4.9, 6.56], [1.62, 7.21, 6.58], [0.28, 9.54, 6.54], [4.31, 2.57, 6.54], [2.97, 4.89, 6.57], [4.31, 7.19, 6.55], [2.96, 9.52, 6.52], [7.0, 2.56, 6.5], [5.67, 4.88, 6.54], [-3.74, 7.21, 6.55], [-5.1, 9.54, 6.54], [-1.06, 2.57, 6.52], [-2.39, 4.89, 6.54], [0.27, 6.43, 8.78], [-1.09, 8.79, 8.75], [2.94, 1.82, 8.7], [1.64, 4.11, 8.78], [2.98, 6.44, 8.79], [1.59, 8.76, 8.76], [5.66, 1.78, 8.69], [4.36, 4.13, 8.76], [-5.05, 6.41, 8.75], [4.3, 8.72, 8.72], [8.35, 1.72, 8.66], [-3.72, 4.08, 8.71], [-2.4, 6.43, 8.74], [-3.76, 8.76, 8.72], [0.26, 1.74, 8.73], [-1.03, 4.08, 8.72], [1.61, 5.66, 11.12], [0.14, 7.93, 11.03], [-1.19, 10.35, 10.96], [3.06, 3.43, 10.99], [4.36, 5.67, 11.0], [2.8, 8.0, 11.03], [-3.67, 5.52, 10.98], [-5.09, 7.92, 11.03], [-6.52, 10.17, 10.94], [-2.33, 3.18, 10.85], [-1.04, 5.49, 11.07], [-2.45, 7.97, 11.01], [-3.81, 10.29, 11.01], [0.35, 3.25, 11.04], [0.96, 11.35, 11.21]], "top_of_the_easiest_route_A": [[-4.19, 4.28, 20.4], [-6.25, 6.43, 20.37], [3.67, 3.55, 20.37], [2.47, 8.57, 20.37], [1.62, 5.72, 20.35], [0.8, 2.88, 20.37], [0.4, 10.71, 20.4], [-0.43, 7.85, 20.37], [-1.28, 5.03, 20.37], [-7.46, 11.48, 20.4], [-2.5, 10.01, 20.39], [-3.35, 7.15, 20.39], [-5.4, 9.31, 20.39], [-2.53, 3.9, 21.87], [-4.65, 5.93, 21.86], [5.28, 3.03, 21.87], [-6.62, 8.07, 21.86], [3.23, 5.2, 21.83], [-2.97, 11.68, 21.86], [-8.63, 10.22, 21.87], [1.27, 7.37, 21.83], [0.37, 4.59, 21.83], [-5.81, 11.04, 21.86], [-0.8, 9.49, 21.86], [-1.66, 6.72, 21.86], [-3.75, 8.82, 21.84], [0.38, 0.38, 0.05], [-6.38, 5.85, 24.04], [-7.96, 8.1, 24.03], [-3.88, 7.31, 0.05], [3.0, 0.16, 0.05], [-3.61, 5.72, 24.09], [-5.05, 8.05, 24.04], [-6.5, 10.25, 24.09], [0.36, 3.27, 24.04], [-1.03, 5.54, 24.03], [-2.44, 8.08, 24.04], [-3.77, 10.33, 24.04], [3.1, 3.51, 24.03], [1.62, 5.72, 23.97], [0.14, 8.04, 24.04], [-1.14, 10.49, 24.09], [-2.39, 3.8, 13.2], [-4.6, 5.88, 13.21], [5.47, 2.94, 13.18], [-6.6, 8.01, 13.23], [3.31, 5.14, 13.22], [2.54, 2.29, 13.28], [2.16, 10.16, 13.21], [1.28, 7.3, 13.25], [0.43, 4.45, 13.21], [-0.36, 1.58, 13.24], [-0.75, 9.44, 13.16], [-1.63, 6.64, 13.14], [-3.7, 8.78, 13.22], [-4.12, 4.23, 14.65], [4.53, 6.37, 14.7], [3.75, 3.49, 14.68], [2.5, 8.53, 14.71], [1.66, 5.65, 14.7], [0.84, 2.79, 14.71], [0.45, 10.65, 14.68], [-0.41, 7.81, 14.67], [-1.21, 4.97, 14.67], [-2.04, 2.1, 14.68], [-2.46, 9.97, 14.68], [-3.31, 7.1, 14.65], [-5.37, 9.25, 14.71], [-2.48, 3.77, 16.09], [-4.55, 5.91, 16.09], [5.39, 3.04, 16.08], [-6.62, 8.06, 16.11], [3.31, 5.19, 16.09], [2.49, 2.33, 16.11], [2.08, 10.21, 16.1], [1.24, 7.35, 16.1], [0.42, 4.48, 16.09], [-5.79, 10.93, 16.11], [-0.82, 9.49, 16.08], [-1.66, 6.64, 16.07], [-3.72, 8.78, 16.1], [-4.14, 4.26, 17.53], [-6.21, 6.4, 17.53], [3.72, 3.53, 17.53], [2.48, 8.56, 17.54], [1.65, 5.69, 17.53], [0.82, 2.83, 17.54], [0.41, 10.7, 17.53], [-0.42, 7.84, 17.52], [-1.25, 4.98, 17.52], [-7.45, 11.43, 17.54], [-2.48, 9.98, 17.54], [-3.32, 7.12, 17.53], [-5.38, 9.27, 17.54], [-2.5, 3.8, 18.98], [-4.57, 5.94, 18.97], [5.36, 3.07, 18.98], [-6.63, 8.09, 18.97], [3.29, 5.22, 18.96], [-2.91, 11.66, 18.97], [-8.69, 10.24, 18.98], [1.23, 7.38, 18.96], [0.39, 4.51, 18.96], [-5.8, 10.96, 18.98], [-0.84, 9.52, 18.97], [-1.68, 6.66, 18.96], [-3.74, 8.81, 18.97], [-3.79, 8.86, 2.25], [0.25, 1.94, 2.17], [-1.14, 4.25, 2.13], [-2.5, 6.54, 2.17], [-1.05, 8.84, 2.19], [2.97, 1.84, 2.17], [1.6, 4.22, 2.12], [0.24, 6.54, 2.13], [1.63, 8.9, 2.15], [5.64, 1.88, 2.14], [4.27, 4.18, 2.13], [2.92, 6.56, 2.12], [4.29, 8.93, 2.17], [8.31, 1.93, 2.14], [6.92, 4.21, 2.13], [5.56, 6.53, 2.18], [-2.45, 8.12, 4.38], [1.56, 1.15, 4.37], [0.2, 3.49, 4.31], [-1.12, 5.81, 4.35], [0.24, 8.12, 4.36], [4.27, 1.14, 4.35], [2.89, 3.47, 4.33], [1.56, 5.8, 4.32], [2.91, 8.13, 4.36], [6.95, 1.15, 4.34], [5.57, 3.48, 4.33], [4.22, 5.8, 4.34], [-5.17, 8.13, 4.39], [-1.13, 1.16, 4.34], [-2.49, 3.5, 4.33], [-3.84, 5.81, 4.36], [-1.12, 7.39, 6.56], [-2.48, 9.7, 6.53], [1.52, 2.73, 6.5], [0.19, 5.05, 6.52], [1.55, 7.38, 6.56], [0.2, 9.72, 6.56], [4.22, 2.74, 6.51], [2.87, 5.08, 6.51], [4.23, 7.39, 6.58], [2.87, 9.7, 6.54], [6.9, 2.74, 6.51], [5.57, 5.08, 6.52], [-3.82, 7.39, 6.56], [-5.19, 9.71, 6.55], [-1.17, 2.73, 6.5], [-2.49, 5.07, 6.53], [0.2, 6.58, 8.74], [-1.14, 9.0, 8.79], [2.83, 1.96, 8.63], [1.5, 4.3, 8.66], [2.89, 6.64, 8.79], [1.5, 8.98, 8.75], [5.52, 2.07, 8.76], [4.18, 4.33, 8.6], [-5.14, 6.68, 8.79], [4.2, 8.99, 8.76], [8.24, 2.0, 8.67], [-3.86, 4.37, 8.72], [-2.45, 6.68, 8.73], [-3.83, 8.98, 8.74], [0.14, 2.0, 8.68], [-1.18, 4.28, 8.68], [1.6, 5.8, 11.08], [-0.1, 7.73, 11.08], [4.36, 6.4, 11.13], [2.54, 8.24, 11.13], [0.84, 10.25, 11.06], [5.23, 4.02, 10.94], [-3.56, 5.87, 11.0], [-5.15, 8.64, 11.08], [-6.99, 10.51, 11.0], [-3.13, 3.22, 10.94], [-0.99, 5.06, 11.14], [-2.54, 8.37, 11.03], [-1.6, 10.89, 11.05], [0.99, 1.95, 11.11], [2.65, 3.72, 11.16]]}, "notes_on_the_results": {"doubts": ["For Cl in place of Rh, with one Rh vacancy, at the interface: in this narrow cell it can travel through its periodic image, by a closed row of displaced atoms or by leaving a part of itself behind, which is no lone defect's route. Such forms, and the hops whose proposed paths do so, were set aside. "]}, "run_times": ["search for forms and paths on the learned potential PET-MAD, 31 runs (107 to 187 atoms): 3 to 6,238 s each on 8 vCPUs (AMD EPYC, AMD EPYC 9755, Intel Xeon).", "search for forms and paths on the learned potential PET-MAD, 3 runs (186 to 188 atoms): 4,806 to 14,400 s each on 16 vCPUs (AMD EPYC, AMD EPYC 9755).", "r²SCAN relaxations of forms, paths and saddles in our DFT code, 93 runs (186 to 187 atoms): 328 to 11,955 s each on 16 vCPUs (AMD EPYC, AMD EPYC 9755, Intel Xeon, Intel Xeon 6975P-C, Intel Xeon Platinum 8259CL, Intel Xeon Platinum 8488C).", "r²SCAN single point, with a search for lower electronic states, in our DFT code, 9 runs (108 to 187 atoms): 38 to 111 s each on one H100.", "PBEsol stresses of the perfect crystal, for its lattice, in our DFT code (1 atoms): 6 s on 16 vCPUs (AMD EPYC).", "PBEsol single point, with a search for lower electronic states, in our DFT code, 9 runs (107 to 187 atoms): 23 to 59 s each on one H100.", "RPBE stresses of the perfect crystal, for its lattice, in our DFT code (1 atoms): 5 s on 16 vCPUs (AMD EPYC).", "RPBE single point, with a search for lower electronic states, in our DFT code, 9 runs (107 to 187 atoms): 22 to 62 s each on one H100.", "r²SCAN single point, with a search for lower electronic states, in our DFT code (187 atoms): 94 s on one H200.", "PBEsol single point, with a search for lower electronic states, in our DFT code, 2 runs (108 to 187 atoms): 21 to 45 s each on one H200.", "RPBE single point, with a search for lower electronic states, in our DFT code, 2 runs (108 to 187 atoms): 22 to 50 s each on one H200.", "r²SCAN relaxations of forms, paths and saddles in our DFT code, 7 runs (107 to 109 atoms): 291 to 2,468 s each on 8 vCPUs (AMD EPYC, Intel Xeon).", "r²SCAN single point, with a search for lower electronic states, in our DFT code, 6 runs (107 to 109 atoms): 354 to 1,252 s each on 16 vCPUs (AMD EPYC, Intel Xeon)."]}